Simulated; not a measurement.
{"series": "Capture at the (0/-1) level of Si_Al in α-Al₂O₃, alone and with a neighbouring defect", "what_changes": "the neighbour", "about": "These values are gathered from the members' own records, and the series may have further members that aren't given here. A pair of members is compared in the methods that have both. The methods disagree on it if two put it in opposite orders, each by more than any stated margin, and it's otherwise too close to tell if one is within that margin. Signs are counted likewise. A percentage is null where the mean size is within the margin. Agreement between methods doesn't show that they're right.", "quantities": [{"quantity": "the level above the valence band, in eV", "methods_and_checks": ["DFT, in supercells of 120 to 224 sites, with the screened hybrid HSE06, r²SCAN with 1/ε∞ of exact exchange (DD-r²SCAN), the middle-range hybrid HISS and plain r²SCAN. Each has its own band edges and its own curves, along the line between the two charges' minima. A small v is a vacancy. HSE06's levels passed their lab check, missing 55 measured ones, mostly in Si, Ge and GaN, by 0.13 eV on average (10% of the gap), while HISS's and r²SCAN's failed it. HSE06's differences within a host missed by 0.14 eV, nearly their own mean size, its only three in oxides were about 0.4 eV too shallow, and no gate oxide or silicon nitride was checked."], "members": [{"member": "Si_Al–H_i", "HSE06": 6.45, "DD-r²SCAN": 7.48, "HISS": 7.16, "r²SCAN": 5.61}, {"member": "C_O–Si_Al", "HSE06": 4.76, "DD-r²SCAN": 5.99, "HISS": 5.52, "r²SCAN": 4.04}, {"member": "N_O–Si_Al", "note": "-1 is never the stable charge.", "HSE06": 7.75, "DD-r²SCAN": 8.75, "HISS": 8.44, "r²SCAN": 6.87}, {"member": "Si_Al–O_i", "note": "0 is never the stable charge.", "HSE06": 3.49, "DD-r²SCAN": 4.52, "HISS": 3.98, "r²SCAN": 2.79}, {"member": "Cl_O–Si_Al", "note": "Its own record has further notes. In Cl_O–Si_Al(0), Si has left its site. In Cl_O–Si_Al(-1), Si has left its site.", "HSE06": 7.21, "DD-r²SCAN": 8.3, "HISS": 7.98, "r²SCAN": 6.35}, {"member": "Ga_Al–Si_Al", "note": "0 is never the stable charge.", "HSE06": 6.69, "DD-r²SCAN": 7.93, "HISS": 7.43, "r²SCAN": 5.95}, {"member": "Ge_Al–Si_Al", "note": "-1 is never the stable charge.", "HSE06": 7.17, "DD-r²SCAN": 8.12, "HISS": 7.8, "r²SCAN": 6.33}, {"member": "Si_Al–Y_Al", "note": "0 is never the stable charge.", "HSE06": 5.96, "DD-r²SCAN": 7.16, "HISS": 6.69, "r²SCAN": 5.29}, {"member": "Si_Al–Zr_Al", "note": "-1 is never the stable charge.", "HSE06": 7.39, "DD-r²SCAN": 8.46, "HISS": 8.06, "r²SCAN": 6.64}, {"member": "Hf_Al–Si_Al", "note": "-1 is never the stable charge.", "HSE06": 7.78, "DD-r²SCAN": 8.92, "HISS": 8.6, "r²SCAN": 6.93}], "agreement": {"margin": 0.03, "all methods": {"on_each_member's_sign": {"agree": 10, "disagree": 0}, "on_each_pair's_order": {"agree": 43, "disagree": 0, "too_close_to_tell": 2}}, "DD-r²SCAN against HSE06": {"on_each_member's_sign": {"agree": 10, "disagree": 0}, "on_each_pair's_order": {"agree": 44, "disagree": 0}, "mean_difference": 1.1, "mean_absolute_difference_as_percent_of_the_mean_size": 17.0, "mean_absolute_difference_in_changes_between_members_as_percent_of_their_mean_size": 7.8}, "HISS against HSE06": {"on_each_member's_sign": {"agree": 10, "disagree": 0}, "on_each_pair's_order": {"agree": 44, "disagree": 0}, "mean_difference": 0.701, "mean_absolute_difference_as_percent_of_the_mean_size": 10.8, "mean_absolute_difference_in_changes_between_members_as_percent_of_their_mean_size": 6.6}, "r²SCAN against HSE06": {"on_each_member's_sign": {"agree": 10, "disagree": 0}, "on_each_pair's_order": {"agree": 43, "disagree": 0, "too_close_to_tell": 2}, "mean_difference": -0.785, "mean_absolute_difference_as_percent_of_the_mean_size": 12.1, "mean_absolute_difference_in_changes_between_members_as_percent_of_their_mean_size": 5.8}}}, {"quantity": "the mean of the two charges' relaxation energies, in eV", "methods_and_checks": ["DFT, in supercells of 120 to 224 sites, with the screened hybrid HSE06, r²SCAN with 1/ε∞ of exact exchange (DD-r²SCAN), the middle-range hybrid HISS and plain r²SCAN. Each has its own band edges and its own curves, along the line between the two charges' minima. A small v is a vacancy. These missed their lab check: 20 in HSE06, mostly in GaN, were too large by 0.17 eV on average (53% of their mean), as an offset and not a factor, though changes within a host were good to 28%."], "members": [{"member": "Si_Al–H_i", "note": "r²SCAN's rests on an extended curve.", "HSE06": 1.77, "DD-r²SCAN": 1.95, "HISS": 1.95, "r²SCAN": 1.72}, {"member": "C_O–Si_Al", "HSE06": 1.38, "DD-r²SCAN": 1.46, "HISS": 1.46, "r²SCAN": 1.37}, {"member": "N_O–Si_Al", "note": "-1 is never the stable charge. HSE06's, DD-r²SCAN's, HISS's and r²SCAN's rest on an extended curve.", "HSE06": 2.46, "DD-r²SCAN": 2.81, "HISS": 2.82, "r²SCAN": 2.33}, {"member": "Si_Al–O_i", "note": "0 is never the stable charge.", "HSE06": 2.73, "DD-r²SCAN": 3.0, "HISS": 2.99, "r²SCAN": 2.47}, {"member": "Cl_O–Si_Al", "note": "Its own record has further notes. In Cl_O–Si_Al(0), Si has left its site. In Cl_O–Si_Al(-1), Si has left its site. HSE06's, DD-r²SCAN's, HISS's and r²SCAN's rest on an extended curve.", "DD-r²SCAN": 2.64, "HISS": 2.67, "r²SCAN": 2.23}, {"member": "Ga_Al–Si_Al", "note": "0 is never the stable charge.", "HSE06": 1.61, "DD-r²SCAN": 1.75, "HISS": 1.8, "r²SCAN": 1.52}, {"member": "Ge_Al–Si_Al", "note": "-1 is never the stable charge. HSE06's and r²SCAN's rest on an extended curve.", "HSE06": 1.72, "DD-r²SCAN": 1.81, "HISS": 1.82, "r²SCAN": 1.67}, {"member": "Si_Al–Y_Al", "note": "0 is never the stable charge.", "HSE06": 1.8, "DD-r²SCAN": 1.91, "HISS": 1.92, "r²SCAN": 1.75}, {"member": "Si_Al–Zr_Al", "note": "-1 is never the stable charge.", "HSE06": 1.1, "DD-r²SCAN": 1.13, "HISS": 1.11, "r²SCAN": 1.12}, {"member": "Hf_Al–Si_Al", "note": "-1 is never the stable charge. HSE06's and r²SCAN's rest on an extended curve.", "HSE06": 2.45, "DD-r²SCAN": 1.95, "HISS": 1.92, "r²SCAN": 2.34}]}, {"quantity": "the classical barrier to capturing an electron, in eV, where the level is in the gap and the curves give one under 2.5", "methods_and_checks": ["DFT, in supercells of 120 to 224 sites, with the screened hybrid HSE06, r²SCAN with 1/ε∞ of exact exchange (DD-r²SCAN), the middle-range hybrid HISS and plain r²SCAN. Each has its own band edges and its own curves, along the line between the two charges' minima. A small v is a vacancy. These missed their lab check: half of 16 in HSE06 were 0.12 to 2.3 eV where the measured activation energy is under 0.09, so a high one doesn't show that the real capture is slow."], "members": [{"member": "Si_Al–H_i", "note": "DD-r²SCAN's, HISS's and r²SCAN's rest on an extended curve.", "HSE06": 0.0, "DD-r²SCAN": 0.06, "HISS": 0.01, "r²SCAN": 0.01}, {"member": "C_O–Si_Al"}, {"member": "N_O–Si_Al", "note": "-1 is never the stable charge. HSE06's, DD-r²SCAN's, HISS's and r²SCAN's rest on an extended curve."}, {"member": "Si_Al–O_i", "note": "0 is never the stable charge."}, {"member": "Cl_O–Si_Al", "note": "Its own record has further notes. In Cl_O–Si_Al(0), Si has left its site. In Cl_O–Si_Al(-1), Si has left its site. HSE06's is 0.2 to 0.3, by where the extension begins. DD-r²SCAN's and r²SCAN's rest on an extended curve."}, {"member": "Ga_Al–Si_Al", "note": "0 is never the stable charge. DD-r²SCAN's and HISS's rest on an extended curve.", "HSE06": 0.0, "DD-r²SCAN": 0.04, "HISS": 0.01, "r²SCAN": 0.01}, {"member": "Ge_Al–Si_Al", "note": "-1 is never the stable charge. DD-r²SCAN's rests on an extended curve.", "DD-r²SCAN": 0.0, "HISS": 0.01}, {"member": "Si_Al–Y_Al", "note": "0 is never the stable charge.", "HSE06": 0.01, "HISS": 0.07, "r²SCAN": 0.0}, {"member": "Si_Al–Zr_Al", "note": "-1 is never the stable charge. DD-r²SCAN's and HISS's rest on an extended curve.", "HSE06": 0.03, "DD-r²SCAN": 0.08, "HISS": 0.02, "r²SCAN": 0.08}, {"member": "Hf_Al–Si_Al", "note": "-1 is never the stable charge. HSE06's, DD-r²SCAN's, HISS's and r²SCAN's rest on an extended curve."}]}, {"quantity": "the classical barrier to capturing a hole, in eV, where the level is in the gap and the curves give one under 2.5", "methods_and_checks": ["DFT, in supercells of 120 to 224 sites, with the screened hybrid HSE06, r²SCAN with 1/ε∞ of exact exchange (DD-r²SCAN), the middle-range hybrid HISS and plain r²SCAN. Each has its own band edges and its own curves, along the line between the two charges' minima. A small v is a vacancy. These missed their lab check: half of 16 in HSE06 were 0.12 to 2.3 eV where the measured activation energy is under 0.09, so a high one doesn't show that the real capture is slow."], "members": [{"member": "Si_Al–H_i", "note": "HSE06's is over 2.5."}, {"member": "C_O–Si_Al"}, {"member": "N_O–Si_Al", "note": "-1 is never the stable charge. HSE06's is over 2.5."}, {"member": "Si_Al–O_i", "note": "0 is never the stable charge. HSE06's, DD-r²SCAN's, HISS's and r²SCAN's rest on an extended curve.", "r²SCAN": 0.01}, {"member": "Cl_O–Si_Al", "note": "Its own record has further notes. In Cl_O–Si_Al(0), Si has left its site. In Cl_O–Si_Al(-1), Si has left its site. HSE06's is not found, as the level stops moving."}, {"member": "Ga_Al–Si_Al", "note": "0 is never the stable charge. HSE06's is over 2.5."}, {"member": "Ge_Al–Si_Al", "note": "-1 is never the stable charge. HSE06's is over 2.5."}, {"member": "Si_Al–Y_Al", "note": "0 is never the stable charge. HSE06's is over 2.5."}, {"member": "Si_Al–Zr_Al", "note": "-1 is never the stable charge. HSE06's is over 2.5."}, {"member": "Hf_Al–Si_Al", "note": "-1 is never the stable charge. HSE06's is over 2.5."}]}]}